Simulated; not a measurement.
{"formula": "ZrNi3P2", "space_group": "C2/m", "property": "plasma frequency and Fermi velocity", "method": {"name": "r²SCAN", "program": "The DFT code and BoltzTraP2 26.3.1", "known_error": "In our tests on 28 metals, its plasma frequencies missed the measured ones by 13% in the median and were mostly too high, most of all in the magnets Fe and FeSn, at 1.7 and 2.6 times the measured."}, "notes": ["BoltzTraP2 interpolated the bands from 6282 irreducible k-points. The sums over the Fermi surface are at 300 K, without spin–orbit coupling. The plasma frequency is Drude's, unscreened. All electrons are taken to have one mean free path λ, which isn't calculated. Correlations that make electrons heavier are left out."], "values": {"plasma_frequency_eV": 2.44, "rms_fermi_velocity_1e5_m_per_s": 2.37, "resistivity_times_mean_free_path_1e-16_ohm_m2": 21.3, "lowest_plasma_frequency_eV": 2.02, "highest_plasma_frequency_eV": 2.65, "resistivity_times_mean_free_path_along_best_axis_1e-16_ohm_m2": 18.8, "resistivity_times_mean_free_path_along_worst_axis_1e-16_ohm_m2": 28.1}, "structure": {"cell": {"a": 14.588, "b": 3.599, "c": 8.933, "beta": 105.94}, "sites": [["Zr", "2a", 0, 0, 0], ["Zr", "4i", 0.1523, 0, 0.6993], ["Ni", "2d", 0, 0.5, 0.5], ["Ni", "4i", 0.0411, 0, 0.3363], ["Ni", "4i", 0.2175, 0, 0.393], ["Ni", "4i", 0.3224, 0, 0.0321], ["Ni", "4i", 0.3725, 0, 0.7907], ["P", "4i", 0.1983, 0, 0.1343], ["P", "4i", 0.3601, 0, 0.5409], ["P", "4i", 0.4645, 0, 0.2093]], "relaxed_in": "r²SCAN", "starting_structure": "a calculated one from the Alexandria database"}, "ground_state": {"method": "r²SCAN", "program": "dft", "energy_above_hull_meV_per_atom": 47, "magnetic_order": "none"}, "notes_on_the_results": {"notes": ["The plasma frequency is 2.65 eV at 18° from [101], 2.58 along b and 2.02 at 10° from [10−1], with a root mean square of 2.44. On their own k-mesh, these sums have 0.51 states per eV and atom at the Fermi level.", "The resistivity times λ is 18.8 × 10⁻¹⁶ Ω m² at 20° from [101], 19.1 along b and 28.1 at 8° from [10−1], with a harmonic mean of 21.3."]}, "run_times": {"this_property": ["r²SCAN single point with band energies, 18 runs (18 atoms, 240 k-points): from 34 s (bands at 111 k-points) to 89 s (bands at 786 k-points) on 16 vCPUs (Intel Xeon), summing to 20 min.", "BoltzTraP2, band interpolation and Boltzmann transport, 4 runs (18 atoms, 7 bands): from 4 s (111 irreducible k-points) to 20 s (1,926 irreducible k-points) on 4 vCPUs, summing to 32 s.", "BoltzTraP2, band interpolation and Boltzmann transport (18 atoms, 7 bands, 6,282 irreducible k-points): 2.0 min on 32 vCPUs (AMD EPYC).", "Together these used 6.5 vCPU-hours."]}}